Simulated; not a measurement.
{"formula": "RuSi", "space_group": "P2_13", "property": "effective masses", "method": {"name": "r²SCAN without spin–orbit coupling or phonons, as the bare bands' conductivity masses, averaged over each edge's carriers at 300 K", "program": "The DFT code and BoltzTraP2 26.3.1", "known_error": "We have no test on the edges of a gap that may lie between d levels, whose masses depend strongly on the functional."}, "notes": ["The distance to the next band is the least at one k-point, among the states within 0.1 eV of the edge.", "Coordinates of k are in the reciprocal axes of the conventional cell.", "The remaining notes are on the crystal's structure and ground state.", "In an intermetallic compound, boride, carbide or silicide of a transition metal, the gap in r²SCAN can be too wide as well as too narrow."], "caution": "Some of these results are doubtful; see the notes after them.", "values": {"electron_mass_mₑ": 1.5, "electron_density_of_states_mass_mₑ": 19, "effective_density_of_conduction_states_at_300_K_per_cm3": 2e+21, "conduction_bottom_at": "near k = (0.32, 0.21, 0)", "distance_to_the_next_conduction_band_eV": 0.0, "hole_mass_mₑ": 2.0, "hole_density_of_states_mass_mₑ": 6.2, "effective_density_of_valence_states_at_300_K_per_cm3": 3.8e+20, "valence_top_at": "near k = (0.25, 0, 0)", "distance_to_the_next_valence_band_eV": 0.18}, "structure": {"cell": {"a": 4.705}, "sites": [["Ru", "4a", 0.1205, 0.1205, 0.1205], ["Si", "4a", 0.4123, 0.4123, 0.4123]], "relaxed_in": "r²SCAN", "starting_structure": "a calculated one from the Materials Project"}, "ground_state": {"method": "r²SCAN", "program": "dft", "energy_above_hull_meV_per_atom": 0, "magnetic_order": "none"}, "notes_on_the_results": {"notes": ["The conduction band comes within 0.02 eV of its bottom at a point near k = (0.35, 0.15, 0.1) too.", "HSE06 puts the conduction bottom near k = (0.39, 0.04, 0.05), so the electrons' masses may differ from these.", "The gap of these bands, 0.30 eV, is well under HSE06's with spin–orbit coupling, 0.66, but HSE06 can overstate the gaps of such compounds, so either may be the nearer."]}, "run_times": {"this_property": ["r²SCAN single point with band energies, 5 runs (8 atoms, 250 k-points): from 6 s (bands at 2 k-points) to 57 s (bands at 228 k-points) on 4 vCPUs (Intel Xeon), summing to 2.6 min.", "r²SCAN single point with band energies, 2 runs (8 atoms, 250 k-points, bands at 320 k-points): 8 to 11 s each on 16 vCPUs (AMD EPYC).", "BoltzTraP2, band interpolation and Boltzmann transport (8 atoms, 5 bands, 744 irreducible k-points): 34 s on 4 vCPUs (AMD EPYC).", "Together these used 18 vCPU-minutes."]}}